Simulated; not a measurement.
{"formula": "K2S3", "space_group": "Cmc2_1", "property": "relaxed structure and formation energy", "method": {"name": "r²SCAN+rVV10", "program": "dft", "known_error": "On compounds with a large volume per atom in our tests, it missed measured formation enthalpies by 0.06 eV per atom and volumes by 1.7% on average. Its competing phases and elements may have used one too. Put on one zero, their energies agreed within 0.13 meV per atom in nine of ten, but about one magnetic run in fifty ended in another state."}, "notes": ["A learned potential took the relaxation's first steps, and DFT finished it. No distortion of lower symmetry was looked for, except any that an order of spins or orbitals brings, so the crystal may be unstable against one.", "The hull is built from a list of measured and predicted phases of these elements, in the same method. Most of those were relaxed by a learned potential and then loosely by DFT, which in a few left the potential's cell as it was.", "A label such as K1 counts that element's sites, in the structure's order.", "The formation energy is relative to bcc K and orthorhombic S₈.", "The gap in r²SCAN+rVV10 is typically 20 to 30% too narrow, by our tests."], "caution": "Some of these results are doubtful; see the notes after them.", "values": {"formation_energy_eV_per_atom": -0.972, "energy_above_hull_meV_per_atom": 0, "cohesive_energy_eV_per_atom": 3.19, "band_gap_eV": 1.56, "gap_is_direct": false, "least_direct_gap_eV": 1.62, "density_g_per_cm3": 2.2, "volume_Å3_per_atom": 26.35, "magnetic_order": "none", "dimensions_of_bonding": 3, "is_polar": true, "nearest_neighbours_Å": {"S–S": 2.09, "K–S": 3.08}, "neighbours": {"K1": "8 S (7 at 3.19 to 3.31 and 1 at 3.92 Å) and 1 K at 3.56 Å [2 more S at 4.07 Å]", "K2": "8 S at 3.08 to 3.47 Å [3 more S at 4.11 to 4.12 Å]", "S1": "2 S at 2.09 Å (106° apart) and 4 K (3 at 3.08 to 3.47 and 1 at 3.92 Å)", "S2": "1 S at 2.09 Å and 6 K at 3.17 to 3.32 Å"}, "lowest_mixture_of_other_formulas": [{"formula": "KS2", "space_group": "I-42d", "share_of_atoms": 0.6, "formation_energy_eV_per_atom": -0.817, "structure_is_by_analogy": true}, {"formula": "K2S2", "space_group": "P-62m", "share_of_atoms": 0.4, "formation_energy_eV_per_atom": -1.119, "structure_is_from": "the Materials Project"}], "energy_above_that_mixture_meV_per_atom": -35}, "measured": ["Measured at an unlisted temperature: a = 7.309 Å, b = 9.914 Å and c = 7.473 Å (Böttcher, Zeitschrift für anorganische und allgemeine Chemie 432, 167, 1977; COD 1527162). The relaxed volume is 2.7% smaller. In the measured cell, the relaxed fractional coordinates put every atom within 0.05 Å of its measured place.", "The measured enthalpy of formation is −0.969 eV per atom, at 298 K, from a table of recommended values, taken here to be of the form with space group Cmc2_1 (assessed by Wagman et al., NBS Technical Note 270-8, 1981).", "A measured enthalpy of formation is usually for about 298 K, and from the elements in their standard states. It includes zero-point motion and the heat that the compound and its elements take up from 0 K, which a calculated formation energy leaves out.", "Measured: density 2.1 g/cm³.", "Measured: density 2.102 g/cm³.", "Measured: formation enthalpy -467.3 kJ/mol (powder, 298.15 K, National Bureau of Standards selected value from evaluated thermochemical measurements).", "Measured: formation enthalpy -474 kJ/mol (orthorhombic).", "Measured: volume 27.08 Å³/atom (diffraction)."], "structure": {"cell": {"a": 7.263, "b": 9.904, "c": 7.325}, "sites": [["K", "4a", 0, 0.077, 0], ["K", "4a", 0, 0.395, 0.2266], ["S", "4a", 0, 0.2956, 0.6811], ["S", "8b", 0.2298, 0.341, 0.8424]], "relaxed_in": "r²SCAN+rVV10", "before_relaxation": {"source": "a measured one from the Crystallography Open Database", "space_group": "Cmc2_1", "cell": {"a": 7.309, "b": 9.914, "c": 7.473}, "sites": [["K", "4a", 0, 0.0732, 0], ["K", "4a", 0, 0.3943, 0.2226], ["S", "4a", 0, 0.2941, 0.6794], ["S", "8b", 0.2268, 0.3395, 0.8371]]}}, "notes_on_the_results": {"notes": ["Learned potentials relaxed some other structures of this formula and put them higher, and DFT didn't calculate them, so one may still be lower. The nearest is in space group Pnma, and is estimated to lie about 20 meV per atom higher.", "The relaxed crystal is itself among the listed phases, one from the Materials Project, and the Materials Project or the COD lists a sample in its space group.", "No moments survive from a start with parallel spins.", "The band gap is indirect, from a point near k = (0.67, 0, 0) to the zone-boundary point k = (0, 1, 0). At their nearest, the two edges' k-points lie 0.29 Å⁻¹ apart. The least direct gap lies at the zone-boundary point k = (0, 1, 0). Here k is in the reciprocal axes of the conventional cell."]}, "run_times": {"relaxation_and_ground_state": ["r²SCAN+rVV10 single point, 2 runs (10 atoms): 11 s (144 k-points) and 12 s (36 k-points, spin-polarised) on 4 vCPUs (AMD EPYC).", "r²SCAN+rVV10 relaxation (10 atoms, 36 k-points, 7 steps): 16 s on 4 vCPUs (AMD EPYC).", "r²SCAN+rVV10 single point with band energies (10 atoms, 48 k-points, bands at 53 k-points): 5 s on 16 vCPUs (AMD EPYC).", "r²SCAN+rVV10 single point with band energies, 2 runs (10 atoms, 48 k-points): 14 s (bands at 17 k-points) and 16 s (bands at 27 k-points) on 4 vCPUs (AMD EPYC).", "Together these used 5.9 vCPU-minutes."]}}